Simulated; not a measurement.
{"fragment": "OH", "formula": "HO", "covered_by": "AlCl*, 6 in the cell, or 6.6 a nm²", "face": "CoAl(110)", "about": "Part of a network of reactions for the thermal atomic layer deposition of CoAl on itself. The slab was cut from the crystal at rev-vdW-DF2's lattice (a = 2.839 Å), and is 6.2 Å thick, with its lowest 50% of atoms held and Al and Co outermost. It's the face that NiAl and RhAl have lowest in rev-vdW-DF2, and its surface energy is 5% above that of CoAl's own lowest, (210), at the middle of the film's range of chemical potentials. In rev-vdW-DF2's tests of this slab with Cl, CO and an adatom, a finer k-mesh than the energies' moved an energy of adsorption by up to 0.02 eV (0.8%), a wider cell (where the site was the same) by 0.006 eV (0.3%), and more held layers by 0.04 eV (1.9%), where the percentages are of those energies' mean size. The clean slab has no moment in rev-vdW-DF2, but r²SCAN+rVV10 has a magnetic state that is 41 meV an atom lower, which isn't used.", "method": "Plane-wave PAW DFT in our DFT code. rev-vdW-DF2 made the structures and vibrations, from starts that learned potentials proposed, and r²SCAN+rVV10, optB88-vdW and RPBE are single points on those structures. optB88-vdW is close kin to rev-vdW-DF2, so their agreement shows little. RPBE has no dispersion, so it binds large fragments too weakly, to the slab and to each other. A star marks what is adsorbed. Energies are electronic, with no zero-point energy unless they say so. PET-MAD ran with D3 dispersion. The slab is Al32Co32, with its lowest 32 atoms held, in a cell of 0.91 nm² by 22.5 Å, with a dipole correction. Its k-mesh is 2×2 shifted for structures and 3×3 shifted for energies, which are extrapolated from a Gaussian smearing of 0.2 eV. Each energy had a search for lower electronic states. rev-vdW-DF2's also tested for a magnet, and the other methods have spin only where it found one. In a bond or a structure the slab's atoms are marked (s) and the layer's (l), and z is from the slab's highest atom under the layer alone. Atoms count as bonded within 1.22 times the sum of their covalent radii plus 0.1 Å, and hollows of different stacking aren't told apart. Wavenumbers are with the slab held still, so by the reduced mass the stretch of a bond to one of its atoms is too low, by up to about half where that atom is much the lighter. The layer is held still too, so the stretch of a heavy atom's bond to one of its light atoms can be several times too low. The layer's copies are spectators, and whatever the equation names is added to them. Every structure has that same count, which stay whole on the slab but are arranged anew, and its energy is taken against the layer alone, as its own search arranged it, which needn't be the lowest way. What is added can squeeze the spectators into the rest of a small cell, which can cost more than on a wide face at this coverage. Only a metal atom that is added, bare or in a complex, may bond to spectators, and not if one of its ligands is their like. Any other bond to one counts as another species, and so as another step. Whether such a layer would form, or last at a process's temperature, isn't tested here.", "the_layer_alone_in_rev-vdW-DF2": {"copies_by_their_bonds": {"Al to 2 Al and 2 Co": 6}, "contacts_of_bonding_length_between_copies": {"Al–Cl": 6, "Al–Al": 4}}, "known_errors": ["Against 9 binding energies of H, O and small molecules on Ru, Rh and Ir, derived from measurements, the mean absolute error was 0.33 eV (29% of the mean size) in rev-vdW-DF2, 0.49 (43%) in r²SCAN+rVV10, 0.33 (29%) in optB88-vdW and 0.29 (25%) in RPBE. In rev-vdW-DF2, all of them were too strong. RPBE's error is mostly that of NH₃ and two alkanes, which it binds too weakly or not at all. In rev-vdW-DF2, 7 differences between them of over 0.2 eV (0.61 on average) were 25% off, and 100% had the right sign. So rev-vdW-DF2 missed our pass mark (0.2 eV and 25%, with differences under 50% off and 85% right in sign). Trends between faces are barely tested. No measured case had a halogen, a precursor or a large ligand, or was on Mo or a compound.", "That check is of clean faces. Among spectators only two values were checked, water's binding among O on Ru and CO's barrier to burning among O on Rh (with 0.44 of a layer, against the measured 0.5), and the mean absolute error was 0.18 eV (20% of the mean size) in rev-vdW-DF2, 0.33 (37%) in r²SCAN+rVV10, 0.18 (21%) in optB88-vdW and 0.27 (30%) in RPBE. These are too few for a pass.", "A lower arrangement may exist. A fragment that is no step's reactant has seldom had such a start.", "Of 161 random states and tops on covered faces, a search twice as long from another seed found one lower by over 0.1 eV for 29 (18%), by 1.12 eV at most, and only a higher one for 25. It found one for 1 of the 2 that had none.", "In 14 random cases with no spin in the narrower cells, VASP's r²SCAN+rVV10 gave the saddles' heights over their two ends within 0.008 eV of this program's on average (1.0% of their mean size), and 0.04 eV at worst."], "search": "The learned potential PET-MAD relaxed 72 starts, and then 32 changes to the lowest. Some were set aside, as it bonded to a spectator (30 starts); a spectator broke up (2 starts); a spectator rose out of contact with the slab (1 start). Another learned potential relaxed the lowest again. DFT relaxed 4 of the proposed structures.", "reaction": "H2O(g) → OH* + 0.5 H2(g)", "its_energy_eV": {"covered": {"rev-vdW-DF2": -0.68, "r²SCAN+rVV10": -0.84, "optB88-vdW": -0.76, "RPBE": -0.08, "range": "0.76 eV, 129% of their mean size (0.16 eV without RPBE)", "signs": "agree"}, "clean": {"rev-vdW-DF2": -0.86, "r²SCAN+rVV10": -1.08, "optB88-vdW": -0.92, "RPBE": -0.3}}, "rise_from_the_clean_face_eV": {"rev-vdW-DF2": 0.19, "r²SCAN+rVV10": 0.24, "optB88-vdW": 0.16, "RPBE": 0.22, "range": "0.08 eV, 40% of their mean size (0.08 eV without RPBE)", "signs": "agree"}, "in_rev-vdW-DF2": {"bonded": "O to 2 Al and 1 Co", "bonded_on_the_clean_face": "O to 1 Al and 2 Co", "bonds_to_the_slab_Å": {"O1–Al(s)": [1.99, 1.99], "O1–Co(s)": [2.02]}, "own_bonds_Å": {"O1–H2": 0.98}, "bader_charge_e": -0.84, "bader_charges_e": {"O1": -1.42, "H2": 0.58}, "work_function_eV": {"the_layer_alone": 4.66, "with_it": 4.51}, "wavenumbers_cm-1": "220 290 382 511 686 3593", "to_the_nearest_spectators_Å": ["O1–Al(l) 3.39", "O1–Al(l) 3.40", "O1–Al(l) 4.31"], "structure_Å": "O1 0.00 0.00 1.23; H2 0.32 -0.22 2.12; Al(s) 0.30 1.55 0.02; Al(s) -1.36 -0.80 0.02; Co(s) 1.14 -0.81 -0.23; Al(l) -1.66 2.89 1.86; Al(l) -3.28 0.60 1.86; Al(l) -1.32 -4.07 1.73"}, "run_times": ["a search for a fragment's layers with the learned potential PET-MAD (84 atoms): 1,362 s on 16 vCPUs (AMD EPYC).", "anneals by molecular dynamics, and relaxations with a learned potential, and not DFT (76 atoms): 79 s on one shared H100.", "relaxations with a learned potential, and not DFT, 2 runs (76 to 78 atoms): 1 s each on one shared H100.", "rev-vdW-DF2 relaxation of a slab in our DFT code, 9 runs (76 to 78 atoms): 34 to 195 s each on 16 vCPUs (AMD EPYC, Intel Xeon).", "rev-vdW-DF2 single point on a slab in our DFT code, with a search for lower electronic states, 3 runs (76 to 78 atoms): 43 to 1,280 s each on 16 vCPUs (AMD EPYC, Intel Xeon).", "a search for a fragment's poses with the learned potential PET-MAD (66 atoms): 89 s on 16 vCPUs (AMD EPYC).", "a search for a fragment's poses among spectators with the learned potential PET-MAD (78 atoms): 362 s on 16 vCPUs (Intel Xeon).", "r²SCAN+rVV10 single point on a slab in our DFT code, with a search for lower electronic states, 2 runs (76 to 78 atoms): 113 to 124 s each on 16 vCPUs (AMD EPYC, Intel Xeon).", "optB88-vdW single point on a slab in our DFT code, with a search for lower electronic states, 2 runs (76 to 78 atoms): 43 to 55 s each on 16 vCPUs (AMD EPYC).", "RPBE single point on a slab in our DFT code, with a search for lower electronic states, 2 runs (76 to 78 atoms): 39 to 91 s each on 16 vCPUs (AMD EPYC, Intel Xeon).", "rev-vdW-DF2 force constants of an adsorbate by finite differences in our DFT code (78 atoms): 435 s on 16 vCPUs (Intel Xeon)."]}